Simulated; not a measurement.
{"formula": "PbU2S5", "space_group": "P2_1/c", "property": "Bader charges", "method": {"name": "r²SCAN, with Bader's analysis of the density", "program": "our DFT code", "known_error": "In our tests on over 100 crystals, our DFT code's and VASP's mean charges of an element differed by 0.01 e in the median, and by about 0.3 e at most, in perchlorates, where our DFT code's match a calculation with all the electrons."}, "notes": ["Sites are numbered by element in the order of the structure's list, and are given only where an element's atoms differ by 0.05 e or more.", "A Bader charge is not an oxidation state: in a salt it's usually smaller, and in an alloy it also counts how the atoms share the space.", "Our own script averages the atoms' charges, and gives any maximum of the density on a bond between two like atoms of a non-metal or metalloid to those atoms.", "The values leave out spin–orbit coupling.", "The remaining notes are on the crystal's structure and ground state.", "A partly filled 5f shell has several states in r²SCAN, and a calculation can end in one that is up to 0.1 eV per atom above the lowest, with another gap and another ranking of the magnetic orders.", "The ground state's moments on uranium are the spins alone, without the orbital moments that spin–orbit coupling brings. The real moments on uranium, and their order, may be quite different, or they may vanish.", "r²SCAN puts the filled 5f levels of uranium too high and the empty ones too low, so the real gap may be much wider than r²SCAN's.", "r²SCAN can choose the wrong magnetic order, or give one to a crystal that really has none."], "caution": "The crystal's structure or ground state is in some doubt; see the notes after the results.", "structure": {"cell": {"a": 8.318, "b": 7.587, "c": 11.813, "beta": 90.25}, "sites": [["Pb", "4e", 0.0242, 0.0052, 0.3194], ["U", "4e", 0.2546, 0.5757, 0.5064], ["U", "4e", 0.4973, 0.0174, 0.6789], ["S", "4e", 0.036, 0.1566, 0.912], ["S", "4e", 0.2728, 0.6966, 0.2824], ["S", "4e", 0.2787, 0.1588, 0.1861], ["S", "4e", 0.2853, 0.5448, 0.9995], ["S", "4e", 0.4548, 0.1588, 0.9007]], "relaxed_in": "r²SCAN", "starting_structure": "a calculated one from the Materials Project"}, "values": {"mean_charges_e": {"Pb": 1.14, "U": 2.14, "S": -1.08}, "charges_of_unlike_sites_e": {"S1": -1.05, "S2": -1.12, "S3": -1.08, "S4": -1.1, "S5": -1.07}, "mean_basin_volumes_Å3": {"Pb": 24.0, "U": 19.1, "S": 24.8}}, "ground_state": {"method": "r²SCAN", "program": "our DFT code", "energy_above_hull_meV_per_atom": 0, "magnetic_order": "ferromagnetic"}, "notes_on_the_results": {"notes": ["The remaining notes are on the crystal's structure and ground state.", "The ground state's band edges weren't searched for again with spin–orbit coupling, so its gap with that may be too wide."]}, "run_times": {"this_property": ["Our DFT code, r²SCAN single point with Bader charges (32 atoms, 60 k-points, spin-polarised): 16 min on 16 vCPUs (AMD EPYC)."]}}